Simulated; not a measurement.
{"formula": "CaFeZr2N4", "space_group": "Cmcm", "property": "orbital make-up of the electronic states", "method": {"name": "r²SCAN, with Löwdin's projections of the states", "program": "our DFT code", "known_error": "In our tests on 61 crystals, our DFT code and VASP agreed within 0.05 eV on a centre and 1 point on a share nine times in ten, but another choice of orbitals often changes a share by 10 to 60% of itself, and typically moves a centre by 0.1 eV, or by 0.3 for an early metal's d and 0.7 for a metal's p."}, "notes": ["Our DFT code projects the states on free atoms' orbitals, made orthogonal by Löwdin's method, and our own script averages over energy, so counts and shares are approximate.", "A shell's centre is the mean energy of the middle 80% of its filled states, over all its element's atoms, and its marks are the means around their 10% and 90% points. Its count includes its share of the bonds, so a formally empty shell has one too.", "What a shell has below the lowest energy that is counted, as in the 2s bands of N, O and F, is left out, so its count can be short.", "Energies are from the Fermi level, and states are counted down to −12 eV. A shell may have gaps between its marks, so its centre is a mean and needn't be a level. Weight in a distant band can pull a mark far out, and the centre too.", "Densities of states are of both spins, and are converged to about 5%, except beside narrow peaks and in dips. Those at the Fermi level are averaged over about 0.1 eV, so beside a steep edge they take in its tail.", "The rest of the states lies in shells that aren't named, such as most elements' outer s, or in no orbital, as between the atoms. Most metals' empty p shells aren't projected on, so their neighbours' counts and shares take in part of that weight.", "The empty d shell of Ca is projected on for the shares, and not for the counts.", "The d shell of Ca is wide enough to take in part of the neighbours' states, so its weight at the Fermi level can be too high.", "The remaining notes are on the crystal's structure and ground state.", "r²SCAN can give a metal moments that are too large, or that the real one lacks, and can choose the wrong order."], "caution": "The crystal's structure or ground state is in some doubt; see the notes after the results.", "values": {"filled_shells": {"Fe 3d": {"electrons_per_atom": 6.2, "centre_eV": -3.96, "lower_mark_eV": -6.2, "upper_mark_eV": -1.1}, "Zr 4d": {"electrons_per_atom": 2.2, "centre_eV": -4.15, "lower_mark_eV": -6.0, "upper_mark_eV": -1.2}, "N 2p": {"electrons_per_atom": 4.3, "centre_eV": -4.17, "lower_mark_eV": -6.0, "upper_mark_eV": -2.0}}, "states_at_the_fermi_level_per_eV_per_atom": 0.27, "mean_states_per_eV_per_atom_in_ranges_from_the_fermi_level": {"−1.5 to 0 eV": 0.21, "−0.3 to 0 eV": 0.26, "0 to 0.3 eV": 0.24, "0 to 1.5 eV": 0.36}, "shares_at_the_fermi_level_percent": {"Fe 3d": 38, "Zr 4d": 36, "N 2p": 20, "Ca 3d": 3, "the rest": 3}, "states_at_the_fermi_level_per_eV_per_atom_of_its_element": {"Ca 3d": 0.064, "Fe 3d": 0.83, "Zr 4d": 0.4, "N 2p": 0.11}}, "structure": {"cell": {"a": 3.249, "b": 11.044, "c": 11.209}, "sites": [["Ca", "4c", 0, 0.1017, 0.25], ["Fe", "4c", 0, 0.8349, 0.25], ["Zr", "8f", 0, 0.3683, 0.0477], ["N", "4a", 0, 0, 0], ["N", "4c", 0, 0.4319, 0.25], ["N", "8f", 0, 0.2645, 0.612]], "relaxed_in": "r²SCAN", "starting_structure": "a calculated one from the Alexandria database"}, "ground_state": {"method": "r²SCAN", "program": "our DFT code", "energy_above_hull_meV_per_atom": 48, "magnetic_order": "antiferromagnetic"}, "notes_on_the_results": {"notes": ["Within 1.5 eV of the Fermi level the density of states, per eV and atom and averaged over about 0.1 eV, is highest (0.54) at the lower end of that range. Within 1.5 eV of the Fermi level it is lowest (0.018) at −0.80 eV.", "The remaining notes are on the crystal's structure and ground state.", "In its magnetic order, a distortion shifts atoms by up to 0.03 Å, which is averaged out in the structure that is given.", "Without a U, r²SCAN may turn an insulating nitride with moments into a metal: in our tests HSE06 opened a gap of over 0.3 eV in 12 of 40 such metals."]}, "run_times": {"this_property": ["Our DFT code, r²SCAN single point with density of states, 2 runs (32 atoms, 168 k-points, 792-point k-mesh for the density of states, spin-polarised): 4.9 to 7.7 min each on 16 vCPUs.", "Of these, the runs added for the analysis of the shells (methods run: r²SCAN) used 78 vCPU-minutes.", "Of these, the runs added for the analysis of the Fermi level (methods run: r²SCAN) used 2.0 vCPU-hours.", "A calculation may also rest on runs that weren't added for it."]}}